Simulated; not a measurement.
{"formula": "HfZrO4", "space_group": "P2_1", "property": "point defect", "of": {"defect": "Al on Zr's site"}, "method": {"name": "r²SCAN supercell at one k-point, searched from several starting structures in PBEsol, corrected for its size, and set against HSE06's band edges, with the energies of the states that are stable or nearly so from a larger supercell of 192 atoms", "program": "VASP 6.6.1, with our DFT code for the band edges and the permittivity, and pydefect 0.10.1 for the correction", "known_error": "Twenty-four acceptors' levels were 0.26 eV from measured ones on average, and mostly too deep; formation energies were 0.5 eV off for Schottky and Frenkel pairs, nearly all in halides, and a like calculation of neutral oxygen vacancies was 0.8 eV off; those tests had no larger supercell, with which 21 acceptors' error fell from 0.22 to 0.16 eV."}, "notes": ["Charges from +1 to −1 were calculated, in a supercell of 96 atoms whose images lie 10.5 Å apart. There, at one mean-value k-point, away from Γ, VASP relaxed 24 defect structures with PBEsol, and then, with r²SCAN, the best at each charge that the defect held. A relaxation stops, often at its first step in the second functional, once it is predicted to gain under 4 meV more in the first or 8 meV in the second, and that gain is counted. One that runs out of steps may have up to 50 meV left. The size correction (after Kumagai and Oba) uses a static permittivity of 20 to 26 by axis.", "This Al has no valence electron left to give once the defect's charge is −1, so at +1 the further holes are on the host's atoms, some of which may have formed a new bond. Only the nearest neighbours are listed, so longer bonds may be left out. HSE06 often makes so wide a gap too narrow, by a few tenths of an eV or, in the widest, by over 2 eV, so levels may lie further from one edge or both than is given, and one just inside the true gap may be missed. The edges' error also passes into the formation energies of charged states, and of those with a shallow or localised carrier.", "The remaining notes are on the crystal's structure and ground state.", "The gap in r²SCAN is typically 20 to 30% too narrow, by our tests."], "values": {"host_band_gap_eV": 5.71, "stable_charges": [1, -1], "further_charges_may_be_stable": true, "transition_levels": [{"charges": "+1/-1", "above_valence_band_eV": 1.17, "below_conduction_band_eV": 4.54}], "formation_energy_with_fermi_level_at_valence_band_top_eV": {"+1": 1.45, "0": 2.7, "-1": 3.79}, "formation_energy_with_fermi_level_in_mid_gap_eV": 0.93, "growth_for_these_energies": {"favours_the_defect": "most", "chemical_potentials_from_elements_at_0_K_eV": {"Al": -6.62, "Zr": -9.03}, "in_equilibrium_with": ["the phases into which the crystal would decompose, in its place", "O₂ gas at 1000 K and 1 bar", "solid HfO₂ from the Materials Project", "solid Al₂O₃ from the Materials Project"]}, "capture_of_a_carrier": {"charge_before": 0, "captures": "electron", "zero_phonon_line_eV": 4.62, "relaxation_energy_eV": 1.3, "mean_phonon_energy_meV": 54, "huang_rhys_factor": 23.9, "classical_barrier_to_nonradiative_capture_eV": 2.12, "emission_peak_if_radiative_eV": 3.32, "emission_width_at_300_K_eV": 0.71}}, "structure": {"cell": {"a": 5.051, "b": 5.078, "c": 5.267, "beta": 90.03}, "sites": [["Hf", "2a", 0.2324, 0, 0.032], ["Zr", "2a", 0.2341, 0.5011, 0.4687], ["O", "2a", 0.0367, 0.2498, 0.7327], ["O", "2a", 0.0386, 0.7501, 0.7709], ["O", "2a", 0.428, 0.1387, 0.3662], ["O", "2a", 0.4338, 0.6433, 0.133]], "relaxed_in": "r²SCAN", "starting_structure": "an ordered model of a disordered alloy, made by putting other elements into a structure from the Materials Project or the Crystallography Open Database and relaxing it with the learned potential PET-OMat"}, "ground_state": {"method": "r²SCAN", "program": "our DFT code", "energy_above_hull_meV_per_atom": 19, "magnetic_order": "none"}, "notes_on_the_results": {"notes": ["Aligned by the mean electrostatic potential, HSE06's valence-band top lies 0.72 eV below r²SCAN's, and its conduction-band bottom 0.42 eV above r²SCAN's, whose gap is 4.57 eV with the supercell's settings. These values leave out spin–orbit coupling, which narrows the ground state's gap by 0.03 eV. Unless it is said below, a deep level stays put while those edges move, so its depth changes by that edge's shift.", "With r²SCAN, VASP also relaxed the states that are stable or nearly so in a larger supercell, of 192 atoms whose images lie 14.3 Å apart, and corrected them likewise. That changed their energies by 0.00 eV at +1, +0.02 eV at 0 and +0.03 eV at −1. The results include those changes, while the structures, the relaxation that follows a capture and any other state's energy are the first cell's. Counting from the valence-band top, the first cell alone gave (+1/−1) at 1.15 eV.", "The level (+1/−1) takes more than one electron at once, but there the charge 0 lies 0.08 eV higher, so near that a negative U isn't shown.", "At a charge of −1, it has 6 O at 1.91 to 2.17 Å, where Zr had 7 O at 2.04 to 2.26 Å, and lies 0.3 Å off the site. At a charge of +1, it has 6 O at 1.84 to 2.28 Å, where Zr had 7 O at 2.04 to 2.26 Å, and lies 0.5 Å off the site, and one O atom has moved 1.0 Å off its site.", "These energies put the crystal 19 meV per atom above its competing phases of other formulas, which is within the functional's error, so it is taken as level with them, which narrows the chemical potentials' range or fixes them.", "At a charge of 0 the defect can capture an electron from the conduction-band bottom, which frees 4.62 eV. The atoms then move, by 2.4 amu^½ Å in mass-weighted distance, and give 1.30 eV to phonons, so the emission peaks at 3.32 eV. Of that relaxation, 0.32 eV is the correction for the cell's size, mostly for the ions' polarisation beyond it. The motion and its forces are only those within the cell. By the forces that set off that motion, the phonons' mean energy is 54 meV, and so the Huang–Rhys factor is 24. That makes the band 0.62 eV wide at half its height in the cold, and 0.71 eV at 300 K. The two states' parabolas cross 2.1 eV up, which is the classical barrier to capture without light. Any error in HSE06's gap passes into these energies. This capture is at the level (0/−1), 1.09 eV above the valence-band top and 4.62 eV below the conduction-band bottom. That isn't among the levels above, since the state at a charge of 0 misses being stable by 0.08 eV where it comes nearest. In that state, with one unpaired electron and 59% of the atoms' spin on one O, it has 6 O at 1.91 to 2.00 Å, where Zr had 7 O at 2.04 to 2.26 Å, and lies 0.3 Å off the site. Stiff modes rule the phonons' mean energy, so the Huang–Rhys factor is a lower bound. The electron is taken from its band's edge, though by this method it first traps itself in this crystal, by 0.38 eV, which would lower the zero-phonon line by as much. In our tests in GaN, this method's emission peaks were 0.15 to 0.9 eV too low.", "O₂ is taken as no richer than at 1000 K and 1 bar, and all else is at 0 K. With the Fermi level less than 1.92 eV below the conduction-band bottom its energy is below zero, so it would form until it had pushed the Fermi level back."]}, "run_times": {"this_property": ["Our DFT code, r²SCAN single point (12 atoms, 90 k-points): 17 s on 4 vCPUs (Intel Xeon Platinum 8488C).", "Our DFT code, HSE06 single point with band energies (12 atoms, 36 k-points, bands at 9 k-points): 2.0 min on 16 vCPUs (AMD EPYC).", "Our DFT code, r²SCAN single point with band energies (12 atoms, 128 k-points, bands at 4 k-points): 21 s on 4 vCPUs (Intel Xeon).", "Our DFT code, r²SCAN DFPT Γ-point phonons, permittivity and Born charges with their ground state (12 atoms, 90 k-points, 90-point k-mesh for the density and further k-points of its own for the field's response): 1.8 min on 4 vCPUs (Intel Xeon 6975P-C).", "pydefect, finite-size charge corrections, 27 runs: 2 to 3 s each on 4 vCPUs (AMD EPYC), summing to 63 s.", "Its runs, timed or not, include those on the perfect crystal, and any on an element, but not those behind its hull of competing phases."]}}